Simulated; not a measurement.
{"formula": "V13Fe3", "space_group": "Amm2", "property": "plasma frequency and Fermi velocity", "method": {"name": "r²SCAN", "program": "The DFT code and BoltzTraP2 26.3.1", "known_error": "In our tests on 28 metals, its plasma frequencies missed the measured ones by 13% in the median and were mostly too high, most of all in the magnets Fe and FeSn, at 1.7 and 2.6 times the measured."}, "notes": ["BoltzTraP2 interpolated the bands from 1193 irreducible k-points. The sums over the Fermi surface are at 300 K, without spin–orbit coupling. The plasma frequency is Drude's, unscreened. All electrons are taken to have one mean free path λ, which isn't calculated. Correlations that make electrons heavier are left out.", "These are the figures of the magnetic order that is given, and can change much with that order.", "The remaining notes are on the crystal's structure and ground state.", "r²SCAN puts the magnetic metals Cr, Fe and Co too low in energy beside many of their compounds, so one that has been made can seem unstable, most of all where that element is among its competing phases.", "r²SCAN can give a metal moments that are too large, or that the real one lacks, and can choose the wrong order."], "values": {"plasma_frequency_eV": 4.44, "rms_fermi_velocity_1e5_m_per_s": 3.27, "resistivity_times_mean_free_path_1e-16_ohm_m2": 9.4, "lowest_plasma_frequency_eV": 4.07, "highest_plasma_frequency_eV": 4.99, "resistivity_times_mean_free_path_along_best_axis_1e-16_ohm_m2": 7.51, "resistivity_times_mean_free_path_along_worst_axis_1e-16_ohm_m2": 11.6, "spin_polarisation_of_current_percent": 35}, "structure": {"cell": {"a": 8.379, "b": 5.893, "c": 8.224}, "sites": [["V", "2a", 0, 0, 0.0014], ["V", "2a", 0, 0, 0.4932], ["V", "2b", 0.5, 0, 0], ["V", "4c", 0.2497, 0, 0.2458], ["V", "4d", 0, 0.2475, 0.7464], ["V", "4e", 0.5, 0.247, 0.7471], ["V", "8f", 0.254, 0.2488, 0.4975], ["Fe", "2b", 0.5, 0, 0.4969], ["Fe", "4c", 0.2521, 0, 0.7473]], "relaxed_in": "r²SCAN", "starting_structure": "a guess, made by putting other elements into another crystal's structure, and relaxing or resizing it with learned potentials"}, "ground_state": {"method": "r²SCAN", "program": "dft", "energy_above_hull_meV_per_atom": 19, "magnetic_order": "ferrimagnetic"}, "notes_on_the_results": {"notes": ["The plasma frequency is 4.99 eV along b, 4.21 along c and 4.07 along a, with a root mean square of 4.44.", "The resistivity times λ is 7.51 × 10⁻¹⁶ Ω m² along b, 10.0 along c and 11.6 along a, with a harmonic mean of 9.40.", "The mean plasma frequency is 3.65 eV for the majority spin and 2.52 eV for the minority spin, which add in squares. In these sums the two spins have 0.34 and 0.55 states per eV and atom, with root-mean-square velocities of 4.34 and 2.37 × 10⁵ m/s. With one relaxation time, the current's spin polarisation is 35%, in favour of the majority spin."]}, "run_times": {"this_property": ["r²SCAN single point with band energies, 10 runs (16 atoms, 420 k-points, spin-polarised): from 59 s (bands at 78 k-points) to 2.5 min (bands at 227 k-points) on 16 vCPUs, summing to 17 min.", "BoltzTraP2, band interpolation and Boltzmann transport, 4 runs (16 atoms): from 7 s (35 bands, 78 irreducible k-points) to 22 s (37 bands, 1,193 irreducible k-points) on 4 vCPUs (AMD EPYC), summing to 49 s.", "Together these used 4.5 vCPU-hours."]}}